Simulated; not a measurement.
{"formula": "Sc4Pt3In", "space_group": "P4/mmm", "property": "orbital make-up of the electronic states", "method": {"name": "r²SCAN, with Löwdin's projections of the states", "program": "our DFT code", "known_error": "In our tests on 61 crystals, our DFT code and VASP agreed within 0.05 eV on a centre and 1 point on a share nine times in ten, but another choice of orbitals often changes a share by 10 to 60% of itself, and typically moves a centre by 0.1 eV, or by 0.3 for an early metal's d and 0.7 for a metal's p."}, "notes": ["Our DFT code projects the states on free atoms' orbitals, made orthogonal by Löwdin's method, and our own script averages over energy, so counts and shares are approximate.", "A shell's centre is the mean energy of the middle 80% of its filled states, over all its element's atoms, and its marks are the means around their 10% and 90% points. Its count includes its share of the bonds, so a formally empty shell has one too.", "Energies are from the Fermi level, and states are counted down to −12 eV, or −17 for Sc 3d, In 5s and In 5p. A shell may have gaps between its marks, so its centre is a mean and needn't be a level. Weight in a distant band can pull a mark far out, and the centre too.", "Densities of states are of both spins, and are converged to about 5%, except beside narrow peaks and in dips. Those at the Fermi level are averaged over about 0.1 eV, so beside a steep edge they take in its tail.", "The rest of the states lies in shells that aren't named, such as most elements' outer s, or in no orbital, as between the atoms. Most metals' empty p shells aren't projected on, so their neighbours' counts and shares take in part of that weight.", "The d shell of Sc is wide enough to take in part of the neighbours' states, so its weight in the filled states and at the Fermi level can be too high.", "These states are calculated without spin–orbit coupling, which would split In 5p and Pt 5d."], "structure": {"cell": {"a": 4.7, "c": 6.783}, "sites": [["Sc", "4i", 0, 0.5, 0.2362], ["Pt", "1a", 0, 0, 0], ["Pt", "1b", 0, 0, 0.5], ["Pt", "1c", 0.5, 0.5, 0], ["In", "1d", 0.5, 0.5, 0.5]], "relaxed_in": "r²SCAN", "starting_structure": "a calculated one from the Alexandria database"}, "values": {"filled_shells": {"Sc 3d": {"electrons_per_atom": 1.8, "centre_eV": -2.67, "lower_mark_eV": -5.1, "upper_mark_eV": -0.4}, "Pt 5d": {"electrons_per_atom": 9.0, "centre_eV": -3.71, "lower_mark_eV": -4.8, "upper_mark_eV": -2.3}, "In 5s": {"electrons_per_atom": 1.3, "centre_eV": -6.27, "lower_mark_eV": -7.9, "upper_mark_eV": -2.2}, "In 5p": {"electrons_per_atom": 2.7, "centre_eV": -2.73, "lower_mark_eV": -5.4, "upper_mark_eV": -0.6}}, "states_at_the_fermi_level_per_eV_per_atom": 0.52, "mean_states_per_eV_per_atom_in_ranges_from_the_fermi_level": {"−1.5 to 0 eV": 0.5, "−0.3 to 0 eV": 0.53, "0 to 0.3 eV": 0.55, "0 to 1.5 eV": 1.05}, "shares_at_the_fermi_level_percent": {"Sc 3d": 50, "Pt 5d": 19, "In 5p": 9, "In 5s": 1, "the rest": 20}, "states_at_the_fermi_level_per_eV_per_atom_of_its_element": {"Sc 3d": 0.52, "Pt 5d": 0.27, "In 5s": 0.042, "In 5p": 0.37}}, "ground_state": {"method": "r²SCAN", "program": "our DFT code", "energy_above_hull_meV_per_atom": 66, "magnetic_order": "none"}, "notes_on_the_results": {"notes": ["Within 1.5 eV of the Fermi level the density of states, per eV and atom and averaged over about 0.1 eV, is highest (1.59) at +1.10 eV. Within 1.5 eV of the Fermi level it is lowest (0.42) at −1.10 eV."]}, "run_times": {"this_property": ["Our DFT code, r²SCAN single point with density of states (8 atoms, 384 k-points, 1,960-point k-mesh for the density of states): 19 s on 16 vCPUs (AMD EPYC)."]}}